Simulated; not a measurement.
{"formula": "Ti6AlSb", "space_group": "Amm2", "property": "magnetic ground state among collinear orders", "method": {"name": "r²SCAN", "program": "dft", "known_error": "On metals with no moment on V to Ni or in an f shell in our tests, it told rightly whether a magnet has a net moment or is an antiferromagnet in 4 of 7, gave moments to 7 of 18 that have no magnetic order, and made weak magnets' moments several times too large. Its competing phases and elements may have used any of our builds. Put on one zero, their energies agreed within 0.13 meV per atom in nine of ten, but about one magnetic run in fifty ended in another state."}, "notes": ["The moments are spins alone, and a site's is that within a sphere whose radius is about 0.4 of its atom's shortest bond.", "A label such as Ti1 counts that element's sites, in the structure's order.", "The values with spin–orbit coupling rest on a further run, with no atom moved and the spins started along c. All the others leave it out.", "r²SCAN can give a metal moments that are too large, or that the real one lacks, and can choose the wrong order."], "caution": "Some of these results are doubtful; see the notes after them.", "values": {"magnetic_order": "antiferromagnetic", "kind_of_order_is_decided_in_this_method": true, "net_moment_μB_per_formula_unit": 0.0, "site_moments_μB": {"Ti1": [0.89, -0.89], "Ti2": [0.78, -0.78], "Ti3": [0.2, -0.2], "Ti4": [0.21, -0.21]}, "with_spin_orbit": {"sizes_of_spin_moments_μB": {"Ti": {"from": 0.21, "to": 0.89}}}, "without_it_on_the_same_k_points": {"sizes_of_spin_moments_μB": {"Ti": {"from": 0.21, "to": 0.89}}}, "list_of_orders": [{"order": "the ground state's order (spins opposed in none of the Ti1–Ti3 pairs at 2.77 Å, all of the Ti2–Ti4 pairs at 2.93 Å and none of the Ti1–Ti2 pairs at 3.61 Å)", "energy_meV_per_magnetic_atom": -46}, {"order": "spins opposed in all of the Ti1–Ti3 pairs at 2.77 Å, all of the Ti2–Ti4 pairs at 2.93 Å and all of the Ti1–Ti2 pairs at 3.61 Å", "energy_meV_per_magnetic_atom": -21}, {"order": "parallel spins (0.7 μB on only 1/3 of the Ti)", "energy_meV_per_magnetic_atom": 0}]}, "structure": {"cell": {"a": 4.663, "b": 6.086, "c": 9.743}, "sites": [["Ti", "2a", 0, 0, 0], ["Ti", "2b", 0.5, 0, 0.2835], ["Ti", "4d", 0, 0.2586, 0.2339], ["Ti", "4e", 0.5, 0.2334, 0.5468], ["Al", "2a", 0, 0, 0.4729], ["Sb", "2b", 0.5, 0, 0.808]], "relaxed_in": "r²SCAN", "starting_structure": "a calculated one from the Alexandria database"}, "ground_state": {"method": "r²SCAN", "program": "dft", "energy_above_hull_meV_per_atom": 15}, "notes_on_the_results": {"notes": ["By their coarse meshes of k-points, the list's energies can be several meV off.", "Spins are parallel out to 3.61 Å, and opposed in all of the Ti1–Ti2 pairs at 4.38 Å and in none of the Ti1–Ti1 pairs at 4.66 Å. That leaves out the Ti atoms with smaller moments. The spins form alternating (010) layers, 3.0 Å apart.", "This is the lowest state found from 48 collinear starts. The list's distances and energies, per magnetic atom, are from rougher runs with fewer k-points, on one structure close to the final one. With the two compared states relaxed and with the full k-points, this state lies 45 meV per magnetic atom below parallel spins. The list leaves out further states, from +8.9 up. The atoms that count as magnetic here are 1/3 of the Ti.", "Parallel spins gain 15.2 meV per magnetic atom over the state without moments, to which they first led, when they are relaxed from the opposed order's symmetrised structure and larger moments. That shifts atoms by up to 0.13 Å, and the gain includes any tilts or other moves that come with it. The comparison of the orders is with that state."]}}